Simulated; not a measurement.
{"formula": "Y3PtAl3Si2", "space_group": "P-62m", "property": "relaxed structure and formation energy", "method": {"name": "r²SCAN", "program": "dft", "known_error": "On alloys and other crystals with few anions or none in our tests, it missed measured formation enthalpies by 0.05 eV per atom and volumes by 1.5% on average. Its competing phases and elements may have used any of our builds. Put on one zero, their energies agreed within 0.13 meV per atom in nine of ten, but about one magnetic run in fifty ended in another state."}, "notes": ["A learned potential took the relaxation's first steps, and DFT finished it. No distortion of lower symmetry was looked for, except any that an order of spins or orbitals brings, so the crystal may be unstable against one.", "The values with spin–orbit coupling rest on a further run, with no atom moved. All the others leave it out.", "The hull is built from a list of measured and predicted phases of these elements, in the same method. Most of those were relaxed by a learned potential and then loosely by DFT, which in a few left the potential's cell as it was.", "In our tests the cohesive energies of 22 transition metals missed by 0.4 eV per atom on average, and a compound carries its elements' errors in proportion.", "The states at the Fermi level are averaged over about 0.1 eV.", "The formation energy is relative to hcp Y (ferromagnetic in r²SCAN, unlike the real metal; the moments lower that metal by about 40 meV per Y atom), fcc Pt, fcc Al and diamond Si.", "Our list of phases has no other structure of this formula, so none was compared."], "values": {"formation_energy_eV_per_atom": -0.943, "energy_above_hull_meV_per_atom": 0, "cohesive_energy_eV_per_atom": 5.18, "band_gap_eV": 0.0, "states_at_fermi_level_per_eV_per_atom": 0.41, "unenhanced_sommerfeld_coefficient_mJ_per_K2_per_mol_of_atoms": 0.96, "density_g_per_cm3": 5.71, "volume_Å3_per_atom": 19.35, "magnetic_order": "none", "formation_energy_with_spin_orbit_eV_per_atom": -0.941, "band_gap_with_spin_orbit_eV": 0.0, "states_at_fermi_level_with_spin_orbit_per_eV_per_atom": 0.4, "dimensions_of_bonding": 3, "is_polar": false, "nearest_neighbours_Å": {"Pt–Al": 2.66, "Al–Si": 2.7, "Y–Pt": 2.88}, "neighbours": {"Y": "1 Pt at 2.88 Å, 4 Si at 2.96 Å, 6 Al (2 at 3.19 and 4 at 3.28 Å) and 4 Y at 3.59 Å", "Pt": "6 Al at 2.66 Å and 3 Y at 2.88 Å", "Al": "2 Pt at 2.66 Å, 2 Si at 2.70 Å, 2 Al at 2.81 Å and 6 Y (2 at 3.19 and 4 at 3.28 Å)", "Si": "3 Al at 2.70 Å and 6 Y at 2.96 Å"}, "shortest_distances_of_other_pairs_Å": {"Si–Si": 3.98}, "lowest_mixture_of_other_formulas": [{"formula": "YSi", "space_group": "Cmcm", "share_of_atoms": 0.444, "formation_energy_eV_per_atom": -0.9, "structure_is_from": "the Materials Project"}, {"formula": "Y4Pt9Al24", "space_group": "P-1", "share_of_atoms": 0.257, "formation_energy_eV_per_atom": -0.993, "structure_is_by_analogy": true}, {"formula": "YPtAl2", "space_group": "Cmcm", "share_of_atoms": 0.194, "formation_energy_eV_per_atom": -1.08, "structure_is_by_analogy": true}, {"formula": "YAl2", "space_group": "Fd-3m", "share_of_atoms": 0.104, "formation_energy_eV_per_atom": -0.581, "structure_is_from": "the Materials Project"}], "energy_above_that_mixture_meV_per_atom": -17}, "structure": {"cell": {"a": 6.9, "c": 4.224}, "sites": [["Y", "3f", 0.4178, 0, 0], ["Pt", "1a", 0, 0, 0], ["Al", "3g", 0.7651, 0, 0.5], ["Si", "2d", "1/3", "2/3", 0.5]], "relaxed_in": "r²SCAN", "before_relaxation": {"source": "a calculated one from the Open Quantum Materials Database", "space_group": "P-62m", "cell": {"a": 6.92, "c": 4.228}, "sites": [["Y", "3f", 0.4186, 0, 0], ["Pt", "1a", 0, 0, 0], ["Al", "3g", 0.7634, 0, 0.5], ["Si", "2d", "1/3", "2/3", 0.5]]}}, "notes_on_the_results": {"notes": ["The relaxed crystal is itself among the listed phases, one from OQMD.", "No lower state came from starting with parallel spins. The first, coarse run had moments, which died in the relaxation."]}, "run_times": {"relaxation_and_ground_state": ["The learned potential PET-MAD, first guess at the structure, which DFT may not use (9 atoms): 16 s on 4 vCPUs (AMD EPYC).", "r²SCAN single point, 5 runs (9 atoms): from 10 s (225 k-points, light settings) to 17 s (225 k-points, spin-polarised, light settings) on 4 vCPUs (AMD EPYC), summing to 66 s.", "r²SCAN relaxation, 2 runs (9 atoms, 324 k-points, spin-polarised, 5 steps): 16 to 18 s each on 16 vCPUs (AMD EPYC).", "r²SCAN single point with band energies (9 atoms, 324 k-points, bands at 134 k-points): 7 s on 16 vCPUs (AMD EPYC).", "r²SCAN single point with density of states (9 atoms, 175 k-points, 1,400-point k-mesh for the density of states): 17 s on 4 vCPUs (AMD EPYC).", "r²SCAN+SOC single point with density of states (9 atoms, 175 k-points, 1,400-point k-mesh for the density of states): 17 s on 16 vCPUs (AMD EPYC).", "Together these used 22 vCPU-minutes."]}}